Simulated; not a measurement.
{"formula": "SrZn2F6", "space_group": "P-31m", "property": "electronic permittivity and Born charges", "method": {"name": "HSE06 perturbation theory, with the ions held, on the structure from r²SCAN", "program": "dft", "known_error": "In our tests of HSE06 on 19 crystals without moments, the electronic permittivity was typically 2% from the measured one, and at worst 35% too low."}, "notes": ["The indices and the reflectance, at normal incidence, hold well below the gap and above the vibrations, and the polarisability is by Clausius and Mossotti's relation. A single permittivity is a mean over directions, and the single index and the reflectance follow from the mean electronic permittivity. The principal indices are listed lowest first, and the birefringence is their spread.", "Tensors have x along a and y in the plane of a and b, and a Born tensor is that of the atom at its site's listed position, with a row for each direction of the field.", "The structure's stability wasn't tested in HSE06.", "The remaining notes are on the crystal's structure and ground state.", "The gap of a halide in r²SCAN is typically 25 to 35% too narrow, by our tests."], "structure": {"cell": {"a": 5.308, "c": 5.215}, "sites": [["Sr", "1a", 0, 0, 0], ["Zn", "2d", "1/3", "2/3", 0.5], ["F", "6k", 0.3648, 0, 0.2853]], "relaxed_in": "r²SCAN", "starting_structure": "a calculated one from the Alexandria database"}, "values": {"electronic_permittivity": 2.11, "refractive_index": 1.45, "principal_refractive_indices": [1.438, 1.458, 1.458], "birefringence": 0.02, "reflectance_below_the_gap": 0.034, "electronic_polarisability_Å3_per_formula_unit": 8.18, "electronic_permittivity_tensor": [[2.13, 0, 0], [0, 2.13, 0], [0, 0, 2.07]], "born_charges_e": [{"site": "Sr", "mean": 2.47, "tensor": [[2.37, 0, 0], [0, 2.37, 0], [0, 0, 2.67]]}, {"site": "Zn", "mean": 2.17, "tensor": [[2.3, 0, 0], [0, 2.3, 0], [0, 0, 1.92]]}, {"site": "F", "mean": -1.14, "tensor": [[-1.08, 0, -0.34], [0, -1.24, 0], [-0.35, 0, -1.08]]}]}, "ground_state": {"method": "r²SCAN", "program": "dft", "energy_above_hull_meV_per_atom": 13, "magnetic_order": "none"}, "run_times": {"this_property": ["HSE06 single point (9 atoms, 3×3×3 k-mesh): 6 s on 16 vCPUs (AMD EPYC).", "HSE06 DFPT permittivity and Born charges with their ground state (9 atoms, 3×3×3 k-mesh, further k-points of its own for the field's response): 25 s on 16 vCPUs (AMD EPYC).", "Together these used 8.3 vCPU-minutes."]}}